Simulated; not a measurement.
{"formula": "ZnVSi2O6", "space_group": "C2/c", "property": "magnetic ground state among collinear orders", "method": {"name": "r²SCAN+U (U = 1 eV on V)", "program": "dft", "known_error": "On oxides and halides with a U in our tests, it told rightly whether a magnet has a net moment or is an antiferromagnet in 158 of 184, missed measured ordered moments by 0.3 μB on average, and gave an order to 10 of 11 that really have none. Its competing phases and elements may have used any of our builds. Put on one zero, their energies agreed within 0.13 meV per atom in nine of ten, but about one magnetic run in fifty ended in another state."}, "notes": ["The moments are spins alone, and a site's is that within a sphere whose radius is about 0.4 of its atom's shortest bond.", "In our tests on oxides, the gap in r²SCAN with a U missed measured ones by 0.5 eV on average, and was about as often too wide as too narrow."], "caution": "Some of these results are doubtful; see the notes after them.", "structure": {"cell": {"a": 9.743, "b": 9.196, "c": 5.314, "beta": 109.99}, "sites": [["Zn", "4e", 0, 0.241, 0.25], ["V", "4e", 0, 0.9059, 0.25], ["Si", "8f", 0.1948, 0.415, 0.7238], ["O", "8f", 0.1175, 0.2606, 0.6221], ["O", "8f", 0.1271, 0.0864, 0.163], ["O", "8f", 0.1426, 0.4748, 0.9662]], "relaxed_in": "r²SCAN+U (U = 1 eV on V)", "starting_structure": "a calculated one from the Alexandria database"}, "values": {"magnetic_order": "antiferromagnetic", "kind_of_order_is_decided_in_this_method": true, "net_moment_μB_per_formula_unit": 0.0, "site_moments_μB": {"V": [2.26, -2.26]}, "list_of_orders": [{"order": "the ground state's order (spins opposed in all of the V–V pairs at 3.23 Å, all at 5.44 Å and none at 6.71 Å)", "energy_meV_per_magnetic_atom": -34}, {"order": "spins opposed in all of the V–V pairs at 3.23 Å, half at 5.44 Å and half at 6.71 Å", "energy_meV_per_magnetic_atom": -33}, {"order": "spins opposed in all of the V–V pairs at 3.23 Å, none at 5.44 Å and all at 6.71 Å", "energy_meV_per_magnetic_atom": -33}, {"order": "spins opposed in half of the V–V pairs at 3.23 Å, all at 5.44 Å and half at 6.71 Å", "energy_meV_per_magnetic_atom": -17.0}, {"order": "parallel spins", "energy_meV_per_magnetic_atom": 0}]}, "ground_state": {"method": "r²SCAN+U", "program": "dft", "energy_above_hull_meV_per_atom": 39}, "notes_on_the_results": {"notes": ["By their coarse meshes of k-points, the list's energies can be several meV off.", "Spins are opposed in all of the V–V pairs at 3.17 Å. The spins form alternating (001) layers, 2.5 Å apart.", "This is the lowest state found from 11 collinear starts. The list's distances and energies, per V, are from rougher runs with fewer k-points, on the structure relaxed from parallel spins. With the two compared states relaxed and with the full k-points, this state lies 41 meV per V below parallel spins. The list leaves out further states, from −16.8 up."]}}